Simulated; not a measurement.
{"material": "amorphous SiO₂/largely crystalline HfO₂ with an oxide layer of 50% B and 50% Ca, at 10.9×10¹⁴ cations/cm²", "family": "thinner and thicker dipole layers between amorphous silica and largely crystalline hafnia", "design": {"dopant": "B", "codopant": "Ca", "share": 50, "cations": 12}, "added_cations_1e14_per_cm2": {"B": 5.44, "Ca": 5.44}, "method": "Learned potentials made this structure. NEP89 quenched the two films, and PET-MAD relaxed them, and then, with every mass set to 25 u, melted the middle of the stack at 5000 K, held it at 3200 K for 4.5 ps, cooled it to 1400 K in 9 ps and then to 100 K, and relaxed it. r²SCAN at 500 eV (PAW, Γ point, dipole correction) then relaxed it for up to 12 steps, towards 0.12 eV/Å. Atoms tagged 0 stayed where the potentials put them, and those tagged 2 moved as one body. The undoped stacks' and crystalline oxides' values were calculated beforehand in the DFT code, with the same PAW files. A threshold shift is the vacuum step of a blank, which is the same stack with a layer of HfO₂, less this stack's. The blank's layer has as many cations as this one. What HSE06 adds to the blank is taken from a blank with eight. No cell was tested for whether bonds still join the silica to the hafnia.", "check_against_measurements": "At this dose the method failed its check. With La, Al and Y, mean shifts from the blank were 0.37 V off, where predicting no shift gives 0.29, though the three came out in the measured order. From the stack with no layer, which wasn't the check's zero, they were 0.20 V off. The measured values were interpolated or scaled from other doses, and the other elements and quantities are unchecked at this one. No measured shift was compared for B. No measured shift was compared for Ca.", "limits": "There is no silicon channel, gate metal or fixed charge, and the layer was put at the interface by hand. The potentials have no explicit long-range electrostatics. PET-MAD's energies favour large dipoles more than r²SCAN's do, so it probably exaggerates differences between layers. The slab's free faces can set its gap. The melt's height is fixed by an assumed volume for each oxide, which the added thickness mostly repeats.", "note": "This is one small glass. Its step scatters from glass to glass by 0.6 to 1.2 V, depending on the layer, so only the mean of many is a prediction. A state's shares are as the DFT code divides it among the atoms, and another division would give other shares.", "zero_of_the_shifts": "The blank only adds HfO₂ to HfO₂, which should shift nothing, yet its vacuum step lies 0.41 ± 0.05 V from that of the stack with no layer, for an unknown cause. So the zero of these shifts is unsure by about that much, and those from the blank were mostly more negative than the measured ones.", "threshold_shift_of_all_cells_V": {"mean": -0.853, "standard_error": 0.074, "cells": 128, "mean_from_the_stack_with_no_layer": -0.443}, "r2SCAN": {"vacuum_step_hafnia_less_silica_eV": -1.052, "slab_gap_eV": 4.261, "highest_filled_state_shares": {"O": 0.94, "Si": 0.05, "Hf": 0.0, "Ca": 0.01, "B": 0.0}, "lowest_empty_state_shares": {"O": 0.4, "Si": 0.0, "Hf": 0.6, "Ca": 0.0, "B": 0.0}, "threshold_shift_V": -0.385, "largest_force_left_eV_per_angstrom": 0.105, "dopants": {"B": {"effective_coordination_number": 2.77, "oxygen_bond_angstrom": 1.361, "share_of_its_oxygens_on_Si": 0.0, "share_of_its_oxygens_on_Hf": 0.53}, "Ca": {"effective_coordination_number": 5.01, "oxygen_bond_angstrom": 2.36, "share_of_its_oxygens_on_Si": 0.13, "share_of_its_oxygens_on_Hf": 0.61}}, "Si_O_Si_bridges": 47, "oxygens_on_one_Si": 2, "O_O_bonds": 0}, "structure_from_the_learned_potentials": {"cell_angstrom": [10.5, 10.5, 30.0], "elements": "O O O O Si O Si O O O O O Si O O Si Si Si O Si Si O O O Si O Si O O Si O O O Si O O O O O Si Si O O Si O O O O O Si Si O O O O O O Si Si O Si O O O Si Si O O Si O O Si O Hf Hf O O O O O O O O O O O O Hf O O Hf Hf O O O Hf Hf O O Hf O Hf Hf O Hf Hf Hf Hf O O Hf O Hf O O O O O O O O O O Hf O O O O Hf Hf Hf Hf O O O O Hf O Hf O O Hf O O O O O O O Ca Ca Ca O O O B O B Ca Ca Ca B B O O B O O O B O", "tags": "010011110010000101000110111100010010000011101100100010111111000110101101212112222211122112221222111211121121112222121111211121222112122222212111111111111111111111111111111", "positions_angstrom": [[7.958, 3.794, 7.799], [6.094, 8.48, 10.209], [5.118, 6.359, 5.499], [9.864, 5.05, 6.248], [2.882, 9.735, 9.67], [0.749, 2.825, 9.896], [3.342, 4.441, 11.201], [6.766, 2.264, 12.013], [9.252, 0.925, 7.95], [0.346, 1.408, 5.817], [3.321, 6.095, 11.013], [6.62, 9.999, 7.813], [1.799, 3.466, 8.761], [5.679, 4.941, 7.588], [5.818, 0.955, 5.64], [0.231, 7.717, 12.226], [1.825, 1.175, 6.495], [5.97, 8.533, 11.828], [1.164, 7.209, 6.706], [4.845, 2.131, 6.19], [5.746, 4.946, 5.955], [6.536, 3.665, 9.85], [7.428, 4.895, 12.083], [1.703, 10.051, 6.5], [0.902, 1.338, 10.514], [2.85, 8.822, 10.971], [8.086, 6.381, 11.947], [7.099, 7.57, 12.553], [5.318, 7.782, 7.828], [0.31, 5.913, 7.28], [3.46, 8.271, 6.154], [10.133, 7.692, 20.778], [8.858, 8.914, 8.979], [5.643, 9.071, 8.762], [4.584, 7.925, 12.457], [2.117, 8.838, 8.579], [7.311, 4.863, 5.49], [4.976, 3.59, 5.438], [1.847, 2.175, 7.783], [2.095, 8.552, 6.98], [9.41, 7.496, 9.551], [10.415, 9.197, 12.792], [7.718, 0.538, 10.19], [9.296, 1.217, 6.321], [5.528, 1.256, 17.112], [3.115, 3.875, 9.633], [4.357, 10.012, 9.08], [9.771, 6.56, 8.305], [8.261, 6.695, 10.37], [6.4, 3.652, 8.272], [5.002, 7.804, 6.228], [8.697, 2.614, 5.745], [0.143, 7.717, 10.592], [8.28, 0.032, 5.771], [10.287, 0.243, 10.113], [8.678, 0.626, 12.691], [2.341, 3.862, 12.262], [8.955, 0.021, 9.25], [7.364, 0.776, 11.768], [1.751, 7.324, 12.702], [6.719, 10.214, 6.176], [3.318, 1.574, 5.917], [5.481, 2.404, 7.701], [0.75, 1.262, 12.135], [10.238, 0.298, 13.061], [8.514, 4.124, 6.302], [2.309, 0.684, 10.051], [6.064, 8.851, 5.551], [6.401, 3.755, 11.446], [6.297, 10.092, 12.234], [1.253, 4.799, 8.012], [3.125, 7.475, 11.802], [6.277, 2.401, 22.738], [8.719, 9.408, 20.486], [7.742, 2.399, 24.13], [7.582, 7.629, 20.389], [10.16, 4.116, 20.903], [1.024, 5.902, 22.741], [1.025, 9.406, 22.738], [1.027, 2.405, 22.747], [9.0, 9.415, 22.54], [3.788, 7.655, 24.497], [8.734, 6.862, 16.226], [10.073, 5.787, 18.911], [3.834, 2.986, 16.709], [6.594, 4.147, 24.56], [3.751, 9.416, 22.541], [0.857, 4.191, 19.245], [0.392, 7.648, 17.043], [3.787, 4.153, 24.507], [5.164, 7.65, 23.031], [7.747, 5.898, 24.129], [7.408, 9.458, 18.549], [1.35, 7.654, 24.55], [9.003, 2.402, 22.548], [5.158, 0.652, 23.03], [0.914, 7.572, 19.005], [5.304, 7.739, 17.115], [9.744, 9.415, 18.7], [10.408, 0.655, 23.032], [2.32, 7.604, 20.668], [5.966, 7.653, 19.006], [3.396, 9.385, 20.422], [6.6, 7.65, 24.556], [3.442, 5.903, 20.444], [6.104, 0.773, 19.2], [7.747, 9.403, 24.126], [3.434, 2.389, 20.509], [10.07, 0.632, 20.857], [4.908, 0.702, 20.921], [2.497, 5.902, 24.126], [6.274, 9.401, 22.741], [2.495, 2.403, 24.135], [9.034, 4.154, 24.504], [7.392, 2.411, 18.961], [1.343, 0.652, 24.559], [4.86, 2.472, 19.138], [4.844, 5.79, 18.941], [2.411, 0.678, 20.465], [7.332, 5.749, 18.549], [9.034, 0.651, 24.505], [2.204, 9.135, 18.684], [4.872, 4.203, 20.954], [8.74, 5.933, 20.4], [6.591, 0.652, 24.556], [8.702, 10.292, 16.682], [3.785, 0.655, 24.503], [1.346, 4.156, 24.562], [10.412, 7.655, 23.028], [8.857, 2.344, 20.395], [7.587, 5.193, 16.558], [10.411, 4.151, 23.036], [4.895, 9.523, 19.018], [9.001, 5.904, 22.544], [9.039, 7.656, 24.497], [3.754, 5.9, 22.544], [2.496, 9.406, 24.125], [3.752, 2.407, 22.549], [5.159, 4.148, 23.035], [0.297, 5.692, 15.796], [6.275, 5.898, 22.745], [6.164, 4.088, 19.351], [4.854, 7.629, 20.784], [10.124, 2.581, 18.769], [0.81, 3.389, 15.632], [0.154, 0.804, 14.491], [2.304, 4.138, 20.696], [7.656, 4.223, 20.69], [2.388, 1.036, 16.962], [4.322, 5.583, 16.723], [0.933, 0.599, 18.821], [1.957, 2.413, 13.877], [6.01, 3.726, 17.128], [9.54, 6.648, 12.684], [7.576, 0.574, 20.61], [10.415, 4.374, 15.704], [4.976, 9.619, 14.885], [5.164, 2.568, 17.022], [9.67, 1.765, 16.168], [3.876, 9.753, 16.987], [6.698, 8.075, 15.316], [8.632, 9.703, 17.84], [10.13, 6.781, 16.363], [2.115, 5.873, 18.754], [2.296, 2.8, 18.534], [4.453, 0.1, 14.261], [4.879, 4.141, 11.729], [9.043, 4.024, 15.824], [3.818, 1.061, 13.794], [2.797, 2.242, 17.345], [6.229, 5.861, 15.416]]}, "structure_after_r2SCAN": {"cell_angstrom": [10.5, 10.5, 30.0], "elements": "O O O O Si O Si O O O O O Si O O Si Si Si O Si Si O O O Si O Si O O Si O O O Si O O O O O Si Si O O Si O O O O O Si Si O O O O O O Si Si O Si O O O Si Si O O Si O O Si O Hf Hf O O O O O O O O O O O O Hf O O Hf Hf O O O Hf Hf O O Hf O Hf Hf O Hf Hf Hf Hf O O Hf O Hf O O O O O O O O O O Hf O O O O Hf Hf Hf Hf O O O O Hf O Hf O O Hf O O O O O O O Ca Ca Ca O O O B O B Ca Ca Ca B B O O B O O O B O", "tags": "010011110010000101000110111100010010000011101100100010111111000110101101212112222211122112221222111211121121112222121111211121222112122222212111111111111111111111111111111", "positions_angstrom": [[7.958, 3.794, 7.799], [6.097, 8.483, 10.201], [5.118, 6.359, 5.499], [9.864, 5.05, 6.248], [2.881, 9.742, 9.669], [0.743, 2.822, 9.891], [3.332, 4.457, 11.204], [6.778, 2.283, 12.018], [9.252, 0.925, 7.95], [0.346, 1.408, 5.817], [3.327, 6.111, 10.992], [6.62, 9.999, 7.813], [1.799, 3.466, 8.761], [5.679, 4.941, 7.588], [5.818, 0.955, 5.64], [0.236, 7.706, 12.22], [1.825, 1.175, 6.495], [5.971, 8.545, 11.816], [1.164, 7.209, 6.706], [4.845, 2.131, 6.19], [5.746, 4.946, 5.955], [6.528, 3.664, 9.849], [7.41, 4.917, 12.079], [1.703, 10.051, 6.5], [0.904, 1.338, 10.519], [2.837, 8.836, 10.973], [8.085, 6.396, 11.946], [7.126, 7.615, 12.515], [5.318, 7.782, 7.828], [0.31, 5.913, 7.28], [3.46, 8.271, 6.154], [9.902, 8.079, 20.493], [8.858, 8.914, 8.979], [5.643, 9.071, 8.762], [4.586, 7.937, 12.444], [2.117, 8.838, 8.579], [7.311, 4.863, 5.49], [4.976, 3.59, 5.438], [1.847, 2.175, 7.783], [2.095, 8.552, 6.98], [9.411, 7.494, 9.552], [10.413, 9.19, 12.774], [7.735, 0.552, 10.189], [9.296, 1.217, 6.321], [5.352, 1.632, 16.862], [3.107, 3.874, 9.643], [4.357, 10.012, 9.08], [9.771, 6.56, 8.305], [8.267, 6.69, 10.366], [6.4, 3.652, 8.272], [5.002, 7.804, 6.228], [8.697, 2.614, 5.745], [0.149, 7.711, 10.587], [8.28, 0.032, 5.771], [10.302, 0.235, 10.104], [8.666, 0.632, 12.703], [2.317, 3.924, 12.272], [8.964, 0.019, 9.25], [7.363, 0.791, 11.758], [1.76, 7.325, 12.701], [6.719, 10.214, 6.176], [3.318, 1.574, 5.917], [5.481, 2.404, 7.701], [0.73, 1.265, 12.138], [10.232, 0.283, 13.057], [8.514, 4.124, 6.302], [2.313, 0.693, 10.052], [6.064, 8.851, 5.551], [6.391, 3.771, 11.443], [6.291, 10.111, 12.211], [1.253, 4.799, 8.012], [3.128, 7.485, 11.788], [6.021, 2.754, 22.489], [8.512, 9.779, 20.208], [7.486, 2.751, 23.881], [7.356, 7.987, 20.158], [9.922, 4.46, 20.648], [0.768, 6.254, 22.492], [0.769, 9.758, 22.488], [0.771, 2.757, 22.498], [8.744, 9.767, 22.291], [3.532, 8.008, 24.248], [8.648, 7.091, 16.023], [9.854, 6.132, 18.68], [3.64, 3.352, 16.432], [6.338, 4.499, 24.311], [3.496, 9.768, 22.292], [0.625, 4.526, 18.988], [0.292, 7.9, 16.791], [3.531, 4.506, 24.258], [4.908, 8.002, 22.782], [7.491, 6.251, 23.88], [7.145, 9.774, 18.316], [1.094, 8.007, 24.3], [8.747, 2.755, 22.299], [4.902, 1.004, 22.781], [0.733, 7.884, 18.776], [5.111, 8.091, 16.908], [9.463, 9.894, 18.33], [10.152, 1.007, 22.783], [2.091, 7.944, 20.434], [5.731, 8.0, 18.803], [3.148, 9.739, 20.183], [6.344, 8.002, 24.307], [3.216, 6.234, 20.201], [5.856, 1.123, 18.963], [7.491, 9.756, 23.877], [3.197, 2.738, 20.26], [9.838, 0.968, 20.6], [4.659, 1.063, 20.674], [2.241, 6.254, 23.877], [6.018, 9.753, 22.492], [2.239, 2.755, 23.886], [8.778, 4.506, 24.255], [7.163, 2.757, 18.726], [1.087, 1.004, 24.31], [4.627, 2.825, 18.884], [4.623, 6.137, 18.695], [2.17, 1.035, 20.202], [7.124, 6.099, 18.327], [8.778, 1.003, 24.256], [1.967, 9.485, 18.445], [4.629, 4.551, 20.702], [8.5, 6.282, 20.148], [6.335, 1.004, 24.306], [8.222, 10.313, 16.242], [3.529, 1.007, 24.254], [1.09, 4.508, 24.312], [10.156, 8.007, 22.779], [8.629, 2.688, 20.144], [7.408, 5.506, 16.345], [10.155, 4.504, 22.786], [4.644, 9.876, 18.785], [8.745, 6.257, 22.295], [8.783, 8.008, 24.248], [3.498, 6.252, 22.295], [2.24, 9.759, 23.876], [3.496, 2.759, 22.3], [4.903, 4.5, 22.786], [0.147, 5.758, 15.842], [6.02, 6.25, 22.496], [5.934, 4.441, 19.115], [4.612, 7.977, 20.554], [9.891, 2.915, 18.531], [0.473, 3.448, 15.426], [0.112, 0.78, 14.501], [2.06, 4.47, 20.447], [7.415, 4.576, 20.454], [2.282, 1.369, 16.689], [4.195, 5.992, 16.423], [0.741, 0.971, 18.515], [1.864, 2.486, 13.901], [5.807, 4.087, 16.888], [9.545, 6.641, 12.676], [7.332, 0.909, 20.354], [10.157, 4.491, 15.576], [4.91, 9.914, 14.733], [4.97, 2.934, 16.762], [9.239, 1.896, 15.787], [3.656, 10.022, 16.741], [6.738, 8.55, 15.282], [8.31, 9.974, 17.516], [10.019, 6.957, 16.223], [1.906, 6.205, 18.537], [2.075, 3.141, 18.248], [4.403, 0.353, 14.042], [4.869, 4.154, 11.726], [8.769, 4.225, 15.596], [3.767, 1.266, 13.487], [2.623, 2.592, 17.082], [6.12, 6.271, 15.218]]}, "run_times": ["melt and quench of 2 cells with the learned potential PET-MAD, 64 runs (171 atoms): 2,069 to 6,524 s each on 4 vCPUs (AMD EPYC, Intel Xeon).", "r²SCAN relaxation, 128 runs (171 atoms): 123 to 849 s each on 16 vCPUs (AMD EPYC, Intel Xeon).", "HSE06 single point, 4 runs (171 atoms): 473 to 707 s each on 16 vCPUs (AMD EPYC)."]}